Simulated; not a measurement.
{"formula": "KMn8O16", "space_group": "P-1", "property": "magnetic ground state among collinear orders", "method": {"name": "r²SCAN+U (U = 1.7 eV on Mn)", "program": "dft", "known_error": "On oxides and halides with a U in our tests, it told rightly whether a magnet has a net moment or is an antiferromagnet in 158 of 184, missed measured ordered moments by 0.3 μB on average, and gave an order to 10 of 11 that really have none. Its competing phases and elements may have used any of our builds. Put on one zero, their energies agreed within 0.13 meV per atom in nine of ten, but about one magnetic run in fifty ended in another state."}, "notes": ["The moments are spins alone, and a site's is that within a sphere whose radius is about 0.4 of its atom's shortest bond.", "A label such as Mn1 counts that element's sites, in the structure's order.", "The polarisation is averaged over about 0.1 eV."], "caution": "Some of these results are doubtful; see the notes after them.", "values": {"magnetic_order": "ferrimagnetic", "kind_of_order_is_decided_in_this_method": false, "net_moment_μB_per_formula_unit": 13.0, "magnetisation_T": 0.55, "site_moments_μB": {"Mn1": -2.5, "Mn2": 2.7, "Mn3": 2.72, "Mn4": 2.9, "O2": -0.05, "O3": -0.03, "O5": -0.04, "O7": -0.09}, "spin_polarisation_at_fermi_level_percent": 100, "whole_band_gap_of_the_insulating_spin_eV": 2.37, "list_of_orders": [{"order": "parallel spins", "energy_meV_per_magnetic_atom": 0}, {"order": "the ground state's order (spins opposed in none of the Mn2–Mn3 pairs at 2.88 Å, all of the Mn1–Mn4 pairs at 2.88 Å, none of the Mn1–Mn1 pairs at 2.91 Å, all of the Mn1–Mn3 pairs at 3.42 Å, none of the Mn3–Mn4 pairs at 3.44 Å, none of the Mn2–Mn4 pairs at 3.45 Å and all of the Mn1–Mn3 pairs at 3.46 Å)", "energy_meV_per_magnetic_atom": 3.4}, {"order": "spins opposed in none of the Mn2–Mn3 pairs at 2.88 Å, half of the Mn1–Mn4 pairs at 2.88 Å, all of the Mn1–Mn1 pairs at 2.91 Å, half of the Mn1–Mn3 pairs at 3.42 Å, none of the Mn3–Mn4 pairs at 3.44 Å, none of the Mn2–Mn4 pairs at 3.45 Å and half of the Mn1–Mn3 pairs at 3.46 Å", "energy_meV_per_magnetic_atom": 3.9}, {"order": "spins opposed in all of the Mn2–Mn3 pairs at 2.88 Å, none of the Mn1–Mn4 pairs at 2.88 Å, none of the Mn1–Mn1 pairs at 2.91 Å, none of the Mn1–Mn3 pairs at 3.42 Å, none of the Mn3–Mn4 pairs at 3.44 Å, all of the Mn2–Mn4 pairs at 3.45 Å and none of the Mn1–Mn3 pairs at 3.46 Å", "energy_meV_per_magnetic_atom": 6.0}]}, "structure": {"cell": {"a": 5.74, "b": 7.098, "c": 7.073, "alpha": 87.27, "beta": 78.28, "gamma": 78.24}, "sites": [["K", "1a", 0, 0, 0], ["Mn", "2i", 0.0762, 0.1812, 0.5148], ["Mn", "2i", 0.1666, 0.5138, 0.8184], ["Mn", "2i", 0.3343, 0.4821, 0.1815], ["Mn", "2i", 0.4255, 0.8158, 0.4843], ["O", "2i", 0.0223, 0.6233, 0.2926], ["O", "2i", 0.1471, 0.3577, 0.047], ["O", "2i", 0.1644, 0.7068, 0.6245], ["O", "2i", 0.1694, 0.9531, 0.3589], ["O", "2i", 0.3218, 0.0532, 0.6425], ["O", "2i", 0.3294, 0.2943, 0.3784], ["O", "2i", 0.3496, 0.6405, 0.952], ["O", "2i", 0.4791, 0.3824, 0.7071]], "relaxed_in": "r²SCAN+U (U = 1.7 eV on Mn)", "starting_structure": "a calculated one from the Materials Project"}, "ground_state": {"method": "r²SCAN+U", "program": "dft", "energy_above_hull_meV_per_atom": 0}, "notes_on_the_results": {"notes": ["By their coarse meshes of k-points, the list's energies can be several meV off.", "The magnetic order is undecided, since the lowest states are too close to rank with confidence. One of them has a net moment of 19.0 μB per formula unit, and the values are for another. Spins are opposed in all of the Mn1–Mn4 pairs at 2.87 Å and in none of the Mn2–Mn3 pairs at 2.87 Å.", "This is the lowest state found from 50 collinear starts. The list's distances and energies, per Mn, are from rougher runs with fewer k-points, on the structure relaxed from parallel spins. With the two compared states relaxed and with the full k-points, this state lies 2.9 meV per Mn below parallel spins. The list leaves out further states, from +5.0 up.", "The electrons with a U may settle in several states, and this is the lowest that a search found in this cell.", "The ground state's Fermi level lies about 0.3 eV above a gap of about 1.3 eV, with 1 electron between them for every 25 atoms. It is a half-metal, with its gap in the minority spin.", "The crystal comes out as a metal with its U, which suits insulators: a U favours moments, and an order of charges or orbitals that would open a gap can be missed."]}}